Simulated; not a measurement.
{"formula": "La10Ga3Sb3", "space_group": "P-62m", "property": "magnetic ground state among collinear orders", "method": {"name": "r²SCAN", "program": "dft", "known_error": "On metals with no moment on V to Ni or in an f shell in our tests, it told rightly whether a magnet has a net moment or is an antiferromagnet in 4 of 7, gave moments to 7 of 18 that have no magnetic order, and made weak magnets' moments several times too large. Its competing phases and elements may have used any of our builds. Put on one zero, their energies agreed within 0.13 meV per atom in nine of ten, but about one magnetic run in fifty ended in another state."}, "notes": ["The moments are spins alone, and a site's is that within a sphere whose radius is about 0.4 of its atom's shortest bond.", "A label such as La1 counts that element's sites, in the structure's order.", "The values with spin–orbit coupling rest on a further run, with no atom moved and the spins started along c. All the others leave it out.", "The polarisation is averaged over about 0.1 eV.", "r²SCAN can give a metal moments that are too large, or that the real one lacks, and can choose the wrong order."], "caution": "Some of these results are doubtful; see the notes after them.", "values": {"magnetic_order": "ferromagnetic", "kind_of_order_is_decided_in_this_method": false, "net_moment_μB_per_formula_unit": 5.4, "magnetisation_T": 0.12, "site_moments_μB": {"La1": 0.15, "La2": 0.25, "La3": 0.28, "Ga": -0.06, "Sb": -0.03}, "spin_polarisation_at_fermi_level_percent": 33, "with_spin_orbit": {"sizes_of_spin_moments_μB": {"La": {"from": 0.14, "to": 0.27}}, "net_spin_moment_μB_per_formula_unit": 5.25}, "without_it_on_the_same_k_points": {"sizes_of_spin_moments_μB": {"La": {"from": 0.15, "to": 0.27}}, "net_spin_moment_μB_per_formula_unit": 5.25}, "list_of_orders": [{"order": "parallel spins", "energy_meV_per_magnetic_atom": 0}, {"order": "spins opposed in all of the La3–La3 pairs at 3.40 Å and none at 3.42 Å", "energy_meV_per_magnetic_atom": 4.8}, {"order": "spins opposed in none of the La3–La3 pairs at 3.40 Å and all at 3.42 Å (0.2 μB on only 4/7 of the La)", "energy_meV_per_magnetic_atom": 8.7}, {"order": "parallel spins (0.2 μB on only 4/7 of the La)", "energy_meV_per_magnetic_atom": 12.9}]}, "structure": {"cell": {"a": 9.432, "c": 6.817}, "sites": [["La", "3f", 0.2664, 0, 0], ["La", "3g", 0.74, 0, 0.5], ["La", "4h", "1/3", "2/3", 0.2491], ["Ga", "3f", 0.6205, 0, 0], ["Sb", "3g", 0.3846, 0, 0.5]], "relaxed_in": "r²SCAN", "starting_structure": "a calculated one from the Alexandria database"}, "ground_state": {"method": "r²SCAN", "program": "dft", "energy_above_hull_meV_per_atom": 59}, "notes_on_the_results": {"notes": ["By their coarse meshes of k-points, the list's energies can be several meV off.", "The magnetic order is undecided, since the lowest states are too close to rank with confidence. One of them has opposed spins and no net moment, and the values are for another.", "This is the lowest state found from nine collinear starts. The list's distances and energies, per La, are from rougher runs with fewer k-points, on the structure relaxed from parallel spins. With the two compared states relaxed and with the full k-points, the best other state (spins opposed in none of the pairs at 3.40 Å and all at 3.42 Å) lies 3.4 meV per La higher. The list leaves out the state without moments, which lies at +32."]}}